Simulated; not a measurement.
{"formula": "Rb4Au2ICl", "space_group": "P2/m", "property": "spin–orbit splittings at the band edges", "method": {"name": "r²SCAN with spin–orbit coupling", "program": "dft", "known_error": "In our tests on 11 semiconductors with no atom heavier than tellurium, r²SCAN's split-off energies were typically 5% under the measured ones (in Carrier and Wei, arXiv:cond-mat/0403409), while its gaps are usually too narrow, and its spin splittings have had only one test against measurement (Sakano et al., arXiv:1205.3005)."}, "notes": ["The bands, and so the gap, were made self-consistent with spin–orbit coupling, with no atom moved.", "The crystal has an inversion, which with time reversal keeps every level twofold, so no band's spins are split.", "Coordinates of k are in the reciprocal axes of the conventional cell.", "The remaining notes are on the crystal's structure and ground state.", "In our tests on compounds of Rh, Ir, Pd, Pt or Au with oxygen or a halogen, the gap in r²SCAN+rVV10 was typically 30 to 50% narrower than HSE06's, which may itself be too wide."], "structure": {"cell": {"a": 8.444, "b": 4.863, "c": 8.498, "beta": 109.24}, "sites": [["Rb", "2m", 0.2674, 0, 0.755], ["Rb", "2n", 0.2662, 0.5, 0.2554], ["Au", "1a", 0, 0, 0], ["Au", "1e", 0.5, 0.5, 0], ["I", "1f", 0, 0.5, 0.5], ["Cl", "1g", 0.5, 0, 0.5]], "relaxed_in": "r²SCAN+rVV10", "starting_structure": "a calculated one from the Alexandria database"}, "values": {"r²SCAN_gap_without_the_coupling_eV": 3.11, "r²SCAN_gap_with_the_coupling_eV": 3.02, "valence_top_at": "zone-boundary point k = (0.5, 0.5, 0)", "conduction_bottom_at": "zone-boundary point k = (0.5, 0.5, 0)", "valence_spin_splitting_meV": 0, "valence_spin_splitting_coefficient_α_eV_Å": 0, "conduction_spin_splitting_meV": 0, "conduction_spin_splitting_coefficient_α_eV_Å": 0}, "ground_state": {"method": "r²SCAN+rVV10", "program": "dft", "energy_above_hull_meV_per_atom": 77, "magnetic_order": "none"}, "notes_on_the_results": {"notes": ["Without the coupling, neither edge is a threefold level that lies clear of the other bands, so no split-off energy is given."]}, "run_times": {"this_property": ["r²SCAN single point, 2 runs (8 atoms): 8 s (32 k-points) and 14 s (120 k-points) on 4 vCPUs (Intel Xeon).", "r²SCAN single point with band energies, 2 runs (8 atoms, 32 k-points): 10 s (bands at 22 k-points) and 27 s (bands at 69 k-points) on 4 vCPUs (Intel Xeon).", "r²SCAN+SOC single point with band energies (8 atoms, 32 k-points, with a search for the band edges over many further k-points): 11 s on 16 vCPUs (Intel Xeon).", "Together these used 6.9 vCPU-minutes."]}}